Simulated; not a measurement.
{"material": "amorphous Al₆₈Mg₂₂Si₁₀ oxide", "nominal_atomic_percent": {"Al": 27.87, "Mg": 9.02, "O": 59.02, "Si": 4.1}, "how_its_cells_were_made": "The learned potential PET-MAD-S 1.6 cooled 6 melts of about 100 atoms (starting temperature 3100 to 3400 K) at 68 to 74 K/ps, with its pressure corrected to DFT's, to 45% of their starting temperature, and then to 300 K in a few ps. VASP, in r²SCAN+rVV10 without spin, then relaxed each glass's atoms and volume at 0 K. Springs kept the hot anions from pairing. So fast a quench leaves more disorder than a real glass has, and the composition may really crystallise or unmix.", "cell": "Number 6 of 6. One cell's values scatter about the glass's.", "atoms_in_the_cell": {"Al": 28, "Mg": 9, "O": 59, "Si": 4}, "structure": {"method": "A learned potential's quench, last relaxed in r²SCAN+rVV10 by our DFT code.", "cubic_cell_side_angstrom": 10.315, "positions_angstrom": {"Al": [[4.18, 8.13, 7.77], [0.61, 9.35, 5.9], [3.58, 0.0, 5.63], [0.56, 5.99, 0.11], [2.95, 7.49, 5.49], [7.9, 3.22, 8.79], [5.65, 4.69, 2.13], [0.16, 10.19, 2.35], [3.1, 0.48, 2.87], [9.52, 8.34, 8.86], [1.26, 1.93, 4.15], [1.45, 3.87, 6.37], [8.53, 8.03, 3.64], [6.64, 7.94, 8.82], [2.01, 8.52, 0.77], [0.65, 7.06, 3.2], [6.14, 0.94, 4.87], [5.82, 5.16, 7.84], [6.35, 2.08, 0.13], [1.71, 9.49, 8.48], [9.94, 1.03, 8.2], [3.29, 4.7, 9.6], [7.24, 7.13, 1.16], [1.23, 6.57, 7.85], [8.58, 4.16, 1.32], [3.65, 2.73, 1.62], [2.94, 4.89, 3.95], [8.63, 1.62, 2.8]], "Mg": [[5.76, 0.71, 7.7], [4.49, 10.04, 10.12], [4.18, 3.2, 6.69], [8.15, 9.89, 0.35], [8.98, 5.59, 7.31], [9.78, 4.67, 4.12], [9.1, 2.11, 5.9], [5.93, 10.07, 2.34], [5.67, 6.54, 4.35]], "O": [[4.75, 1.34, 6.1], [10.02, 8.62, 2.81], [2.76, 3.08, 10.28], [3.94, 4.2, 2.68], [4.66, 0.08, 3.92], [3.78, 6.33, 4.53], [2.24, 0.49, 4.54], [8.78, 3.35, 2.88], [7.27, 5.36, 1.29], [10.11, 1.05, 3.69], [6.37, 0.35, 0.48], [8.08, 7.95, 10.02], [10.07, 4.68, 0.75], [8.96, 10.1, 8.88], [7.96, 2.9, 0.23], [9.19, 8.85, 5.26], [6.39, 4.62, 3.79], [7.48, 4.87, 8.38], [5.52, 9.27, 8.46], [2.82, 7.0, 7.18], [3.9, 1.17, 8.86], [5.41, 3.19, 1.09], [2.88, 3.82, 5.36], [7.13, 0.89, 3.36], [10.18, 0.58, 6.52], [7.16, 2.43, 5.36], [0.7, 8.83, 9.91], [2.22, 2.97, 7.69], [7.96, 7.96, 7.48], [9.26, 6.43, 3.48], [4.43, 4.29, 8.38], [1.82, 9.92, 1.91], [9.97, 6.55, 8.91], [5.76, 4.5, 6.2], [5.43, 6.56, 2.39], [7.08, 7.75, 4.9], [7.39, 8.49, 2.29], [2.3, 2.2, 2.75], [3.72, 8.36, 1.39], [8.39, 4.65, 5.63], [1.31, 5.43, 3.68], [4.05, 5.68, 0.49], [1.27, 7.01, 1.42], [5.5, 6.86, 7.94], [2.28, 9.92, 6.85], [6.48, 2.2, 8.66], [4.25, 8.66, 5.98], [1.26, 0.96, 9.03], [0.39, 3.07, 5.19], [0.51, 8.35, 7.49], [4.09, 0.94, 1.48], [3.12, 8.73, 9.25], [1.44, 8.07, 4.77], [5.8, 7.56, 0.14], [0.59, 5.33, 6.77], [9.25, 2.62, 7.89], [1.89, 5.67, 9.29], [9.23, 0.68, 1.43], [6.95, 10.16, 6.12]], "Si": [[4.58, 7.05, 1.09], [7.74, 8.74, 6.03], [2.55, 2.02, 8.98], [6.96, 4.04, 5.19]]}}, "density": {"method": "The volume that VASP's r²SCAN+rVV10 gave after the learned potential's quench.", "known_error": "It was 4% from the measured density (root mean square) in 45 oxide glasses and dense films.", "g_per_cm3": 3.07}, "thermal_conductivity": {"method": "Calculated by the harmonic theory of Allen and Feldman, in r²SCAN+rVV10 without spin, by our plane-wave PAW DFT code. That relaxed the cell's atoms again at its volume, to 0.003 eV/Å, and found its force constants by perturbation theory, at 500 eV and Γ. They were interpolated to 4×4×4 wavevectors, with the long-ranged forces of the Born charges. A mode's diffusivity sums its couplings to the others by the heat flux, and we gave that sum's delta function a Gaussian's standard deviation of 1.5 meV, which is four spacings of the lower half of the modes. The modes have Bose–Einstein statistics, and the structure is frozen at every temperature. Anharmonicity, the long free paths of sound waves, any electrons' heat and a film's interfaces are left out.", "known_error": "It usually reads low, and it failed its check on films. For about 55 bulk oxide glasses at room temperature, it gave a median 0.8 of the measured value, and 0.65 to 1.1 for eight in ten. About a quarter of those were measured as diffusivities, which we multiplied by our own heat capacities. For 19 oxide and nitride films the median was 0.8 too, but that range was 0.5 to 1.6, and it predicted the changes between one laboratory's films no better than assuming none. In–Zn and In–Ga–Zn oxides read 0.45 to 0.75, and no oxide of Hf or Zr could be checked. Other temperatures are nearly unchecked, and the cold values can be much lower still, as Si₃N₄'s was at 100 K.", "at_300_k_w_per_m_k": 1.47, "along_x_y_and_z_at_300_k_w_per_m_k": [1.57, 1.38, 1.47], "by_temperature_w_per_m_k": {"100 K": 0.584, "150 K": 0.915, "200 K": 1.16, "250 K": 1.34, "300 K": 1.47, "400 K": 1.64, "500 K": 1.73, "600 K": 1.79}}, "dielectric_response": {"method": "Perturbation theory in r²SCAN+rVV10 by our DFT code, on a shifted 2×2×2 mesh, with the ions' part from the harmonic modes at Γ. One soft mode can dominate that part in a cell.", "known_error": "These weren't themselves checked against measurements. In 356 oxide cells both constants were a median 2% above those of a method in VASP, whose static constant erred by about 25% against measured oxides. That one was 1.6 to 1.8 times too high for five of nine films with much La or Zr, and only 0.4 to 0.6 of the four highest measured constants, those of Nb₂O₅, SrTa₂O₆, LaLuO₃ and a bismuth borate.", "electronic_dielectric_constant": 2.76, "static_dielectric_constant": 8.01, "mean_born_charges_e": {"Al": 2.71, "Mg": 2.06, "O": -1.81, "Si": 3.1}}, "run_times": ["r²SCAN+rVV10 relaxation, perturbation theory with a field and Allen–Feldman sums in our DFT code (100 atoms): 369 s on 16 vCPUs (AMD EPYC)."]}